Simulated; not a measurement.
{"formula": "PdCu6Au", "space_group": "P-6m2", "property": "Mössbauer parameters", "of": {"nucleus": "197Au"}, "method": {"name": "r²SCAN", "program": "dft", "known_error": "Those of linear gold(I) were 11 to 38% too small, and those of square-planar gold(III) up to 1.9 mm/s off, most of all where the measured one is near zero."}, "notes": ["Spin–orbit coupling is left out, which can move the gradients at and beside Au. In our tests it moved some heavy elements' by next to nothing, and Bi's in Bi₂Se₃ by over half.", "The line was fitted to shifts from −1.47 to +2.45 mm/s, so one outside that range may be further off."], "values": {"sites": {"Au": {"isomer_shift_mm_per_s": null, "quadrupole_splitting_mm_per_s": 0.46, "Vzz_1e21_V_per_m2": 4.37, "asymmetry": 0, "Vzz_axis": "along c"}}}, "structure": {"cell": {"a": 5.242, "c": 4.269}, "sites": [["Pd", "1a", 0, 0, 0], ["Cu", "3j", 0.506, 0.494, 0], ["Cu", "3k", 0.8303, 0.1697, 0.5], ["Au", "1d", "1/3", "2/3", 0.5]], "relaxed_in": "r²SCAN", "starting_structure": "a calculated one from the Alexandria database"}, "ground_state": {"method": "r²SCAN", "program": "dft", "energy_above_hull_meV_per_atom": 16, "magnetic_order": "none"}, "notes_on_the_results": {"notes": ["The parameters are for atoms at rest. Velocities are for the γ ray of 77.3 keV. The splitting has the sign of eQVzz, for the ground level's tabulated quadrupole moment Q of +547 mb (Stone, IAEA, INDC(NDS)-0833, 2021).", "At Au the isomer shift comes out as +2.66 mm/s.", "By Löwdin's projections in the DFT code, Au's d orbitals hold 9.74 electrons, and dxy + dx²−y² − (dxz + dyz)/2 − dz² is −0.01, with z along the axis of Vzz. These counts move charge from anions to cations, so they compare only between sites with like neighbours, and to about 0.03 electron. A positive imbalance makes Vzz more positive, but uneven p orbitals, which aren't counted, often outweigh it.", "The isomer shift is against a source in Pt, from the density at the nucleus by a straight line that is fitted to the measured shifts of 12 sites. It misses those by nearly a fifth of their range, so the shift isn't given as a value.", "The remaining notes are on the crystal's structure and ground state.", "The crystal lies 16 meV per atom above another structure of this formula, one from Alexandria in space group P4/mmm."]}, "run_times": {"this_property": ["r²SCAN single point with electric field gradients (8 atoms, 4,864 k-points): 1.7 min on 4 vCPUs (Intel Xeon).", "r²SCAN single point with electric field gradients on a coarser k-mesh as a check (8 atoms, 2,160 k-points): 66 s on 4 vCPUs (Intel Xeon).", "r²SCAN single point (8 atoms, 1,200 k-points): 74 s on 4 vCPUs (Intel Xeon).", "Together these used 16 vCPU-minutes."]}}